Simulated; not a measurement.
{"formula": "GdCu2O4", "space_group": "C2/c", "property": "effective masses", "method": {"name": "r²SCAN without spin–orbit coupling or phonons, as the bare bands' conductivity masses, averaged over each edge's carriers at 300 K", "program": "The DFT code and BoltzTraP2 26.3.1"}, "notes": ["A carrier's mass is the harmonic mean over directions.", "The distance to the next band is the least at one k-point, among the states within 0.1 eV of the edge.", "Spin–orbit coupling on its heavy atoms can change the masses markedly.", "The moments are held in their order, which a real crystal may have lost at 300 K. Another order, even of nearly the same energy, can halve or double a heavy mass.", "Coordinates of k are in the reciprocal axes of the conventional cell.", "The remaining notes are on the crystal's structure and ground state.", "r²SCAN can choose the wrong magnetic order, or give one to a crystal that really has none."], "caution": "Some of these results are doubtful; see the notes after them.", "structure": {"cell": {"a": 7.931, "b": 9.605, "c": 5.661, "beta": 133.77}, "sites": [["Gd", "4e", 0, 0.3754, 0.25], ["Cu", "4a", 0, 0, 0], ["Cu", "4c", 0.25, 0.25, 0], ["O", "8f", 0.1521, 0.1779, 0.1896], ["O", "8f", 0.2145, 0.4245, 0.102]], "relaxed_in": "r²SCAN", "starting_structure": "a calculated one from the Materials Project"}, "values": {"electron_mass_mₑ": 1.1, "electron_masses_by_direction_mₑ": {"at 17° from c": 0.72, "along b": 0.88, "at 17° from the normal to the bc plane": 8.3}, "electron_density_of_states_mass_mₑ": 1.6, "effective_density_of_conduction_states_at_300_K_per_cm3": 5.2e+19, "conduction_bottom_at": "zone-boundary point k = (0, 1, 0)", "distance_to_the_next_conduction_band_of_its_spin_eV": 0.47, "hole_mass_mₑ": 5.9, "hole_masses_by_direction_mₑ": {"along b": 3.8, "at 19° from the normal to the bc plane": 6.1, "at 19° from c": 12}, "hole_density_of_states_mass_mₑ": 8.2, "effective_density_of_valence_states_at_300_K_per_cm3": 5.9e+20, "valence_top_at": "near k = (0.37, 0.72, −0.13)", "distance_to_the_next_valence_band_of_its_spin_eV": 0.8}, "ground_state": {"method": "r²SCAN", "program": "dft", "energy_above_hull_meV_per_atom": 0, "magnetic_order": "antiferromagnetic"}, "notes_on_the_results": {"notes": ["The gap of these bands, 0.40 eV, is well under HSE06's, 1.83, but HSE06 can overstate the gaps of such compounds, so either may be the nearer.", "The real crystal may be a metal, without these band edges.", "The remaining notes are on the crystal's structure and ground state.", "Without a U, the gap in r²SCAN of a compound with moments on an open d shell can be several times too narrow."], "on_the_method": {"known_error": "We have no test on magnets or on bands as narrow as its holes', whose masses depend strongly on the functional, and whose real carriers often hop as small polarons."}}, "run_times": {"this_property": ["r²SCAN single point with band energies, 6 runs (14 atoms, 245 k-points, spin-polarised): from 60 s (bands at 1 k-point) to 2.6 min (bands at 320 k-points) on 16 vCPUs (AMD EPYC), summing to 11 min.", "BoltzTraP2, band interpolation and Boltzmann transport (14 atoms, 6 bands, 704 irreducible k-points): 13 s on 4 vCPUs (Intel Xeon).", "Together these used 2.9 vCPU-hours."]}}